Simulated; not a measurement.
{"pair": "Rh–Cd", "atomic_numbers": [45, 48], "series": ["Short-range repulsion between Rh and another atom", "Short-range repulsion between Cd and another atom"], "about": "The energy of two neutral atoms as they're pushed together, over that of the separate atoms in the same method. It sets how an ion scatters and slows in plasma etching, sputtering and implantation. Each value is that of the lowest electronic state found with the nuclei at rest. A real collision can be too fast to stay in that state, and can eject electrons, and in a solid the neighbours change the last few eV.", "method": "All-electron calculations in PySCF, spin-unrestricted, with scalar relativity (spin-free X2C), Gaussian nuclei, density fitting and no spin–orbit coupling. The basis is Dyall's uncontracted all-electron triple-zeta one, to which we added even-tempered diffuse functions, and d and f functions in its gaps. It has no counterpoise correction. Of the functionals, r²SCAN is the main one, and only ωB97M-V has a term for dispersion.", "search": "At each distance r²SCAN searched the spins and the numbers of filled σ, π, δ and φ orbitals, in the like double-zeta basis, with real orbitals and the symmetry C2v. It moved one electron at a time, tried the neighbouring distances' configurations and orbitals, and tried opposite spins on the two atoms. The other methods ranked up to twelve of its configurations within 2 eV of its lowest, in that basis. Its own lowest few and each of theirs were then run in the triple-zeta basis, where each method gives its lowest. They all start from r²SCAN's orbitals, so they can miss a state that it puts higher or lacks, as where Hartree–Fock would part the two spins further, or slide into another of the same symmetry. No solution's stability was tested, so one may be a saddle point, and too high. For each free atom, up to eight within 2 eV were run in every method. A d-block atom was also run from every high-spin filling of its s and d orbitals, and of their hybrids. Under about 100 eV, Hartree–Fock then made a like search of its own for the pair, and gives the lower of its two results. MP2 and CCSD(T) weren't run on that search's states.", "correlated_methods": "CCSD(T) is unrestricted MP2 in the triple-zeta basis, plus the difference between CCSD(T) and MP2 in the double-zeta one, without its highest empty orbitals. For the pair it's the lowest over the configurations that are lowest in r²SCAN, ωB97M-V or MP2. A run with an amplitude over 0.6 has broken down, and isn't counted, for the pair or for an atom. CCSD(T) also needs the same Hartree–Fock determinant in both bases. So under 100 eV it isn't given where a jump in the difference between their MP2 correlation energies suggests otherwise, as at about 0.2% of points. MP2 and CCSD(T) correlate the outer 21 of the 93 electrons, and are given only at distances where a gap still lies between those and the rest. In MP2 tests of four heavy pairs that freeze shallow shells, that raised the repulsion by up to 4% at 20 to 110 eV, and by up to 16% at a few eV.", "formulas": "ZBL, Kr–C and Molière aren't calculations of this pair. They're the general screened Coulomb formulas that simulators of sputtering and implantation use, with the last two on Firsov's screening length, as in SDTrimSP's manual (Mutzke et al., report IPP 2019-02).", "numerical_checks": "A sample of 89 pairs was searched again, about twice as widely. Atoms with open d shells are the hardest to search, and there is one such atom in 39 of those pairs, and two in 14. Of the sample's 1845 distances, the second search was over 0.05 eV lower at 5 (at worst by 0.08 eV, for Mg–La at 2.2 Å, or 4% of its energy of 2.11 eV), and the first at 4 (at worst by 0.12 eV, for Br–Zr at 2 Å, or 7.1% of its energy of -1.67 eV). At 24 test geometries of 12 pairs, a much finer grid, exact integrals on the same density, and dropping fewer nearly dependent functions each moved r²SCAN's repulsion by at most 0.004 eV, and at most 0.7%.", "lab_check": "This sort of pair hasn't been checked against measurements, which we have only for pairs of noble gases. Pairs of noble gases missed our check against 26 curves of 14 pairs, which were fitted to the scattering of fast beams between 1954 and 1974, and mostly come from one review (Leonas, Sov. Phys. Usp. 15, 266 (1973)). At the middles of those curves, from 0.4 to 78 eV, r²SCAN's closest approach is off by a mean 5.4% (the mark was 5%, the signed mean is +3.7% and the worst 13%), CCSD(T)'s by 5.4% and the ZBL formula's by 9.7%. In its changes between pairs, of a mean 0.61 Å, r²SCAN is off by 21% (the mark was a third), with the right sign in 219 of the 222 over 0.1 Å.", "free_atoms_in_r²SCAN": {"Rh": {"spin": 3, "highest_filled_level_eV": -4.94, "spin_in_other_methods": {"LDA": 1}}, "Cd": {"spin": 0, "highest_filled_level_eV": -5.84}}, "energies_eV": [{"distance_Å": 0.35, "r²SCAN": 8482.0, "LDA": 8457.8, "PBE0": 8476.3, "ωB97M-V": 8481.6, "Hartree–Fock": 8495.6, "ZBL": 8522.2, "Kr–C": 7981.2, "Molière": 8947.6}, {"distance_Å": 0.4, "r²SCAN": 5819.8, "LDA": 5800.2, "PBE0": 5815.7, "ωB97M-V": 5819.7, "Hartree–Fock": 5831.3, "ZBL": 5890.8, "Kr–C": 5487.6, "Molière": 6431.4}, {"distance_Å": 0.45, "r²SCAN": 4171.7, "LDA": 4155.0, "PBE0": 4168.8, "ωB97M-V": 4172.1, "Hartree–Fock": 4181.9, "ZBL": 4186.4, "Kr–C": 3873.2, "Molière": 4723.4}, {"distance_Å": 0.5, "r²SCAN": 3090.5, "LDA": 3078.0, "PBE0": 3088.9, "ωB97M-V": 3091.6, "Hartree–Fock": 3100.5, "ZBL": 3042.8, "Kr–C": 2793.7, "Molière": 3524.4}, {"distance_Å": 0.6, "r²SCAN": 1765.4, "LDA": 1754.6, "PBE0": 1763.7, "ωB97M-V": 1765.9, "Hartree–Fock": 1774.6, "ZBL": 1694.0, "Kr–C": 1531.1, "Molière": 2029.0}, {"distance_Å": 0.7, "r²SCAN": 1011.1, "LDA": 1002.9, "PBE0": 1009.7, "ωB97M-V": 1011.5, "Hartree–Fock": 1017.6, "ZBL": 994.0, "Kr–C": 884.8, "Molière": 1205.0}, {"distance_Å": 0.8, "r²SCAN": 589.2, "LDA": 583.5, "PBE0": 588.4, "ωB97M-V": 589.6, "Hartree–Fock": 593.5, "ZBL": 606.5, "Kr–C": 531.4, "Molière": 731.2}, {"distance_Å": 0.9, "r²SCAN": 360.5, "LDA": 356.1, "PBE0": 360.0, "ωB97M-V": 360.8, "Hartree–Fock": 363.8, "MP2": 362.2, "CCSD(T)": 362.6, "ZBL": 381.7, "Kr–C": 328.3, "Molière": 450.9}, {"distance_Å": 1.0, "r²SCAN": 230.4, "LDA": 226.8, "PBE0": 230.3, "ωB97M-V": 230.9, "Hartree–Fock": 234.2, "MP2": 232.2, "CCSD(T)": 232.6, "ZBL": 246.4, "Kr–C": 207.2, "Molière": 281.6}, {"distance_Å": 1.1, "r²SCAN": 149.8, "LDA": 146.8, "PBE0": 150.0, "ωB97M-V": 150.6, "Hartree–Fock": 153.7, "MP2": 151.5, "CCSD(T)": 151.9, "ZBL": 162.7, "Kr–C": 132.8, "Molière": 177.6}, {"distance_Å": 1.2, "r²SCAN": 97.96, "LDA": 94.97, "PBE0": 98.23, "ωB97M-V": 98.66, "Hartree–Fock": 102.5, "MP2": 99.07, "CCSD(T)": 99.69, "ZBL": 109.6, "Kr–C": 86.14, "Molière": 113.0}, {"distance_Å": 1.3, "r²SCAN": 63.95, "LDA": 61.2, "PBE0": 64.29, "ωB97M-V": 64.63, "Hartree–Fock": 68.8, "MP2": 64.26, "CCSD(T)": 65.16, "ZBL": 75.16, "Kr–C": 56.41, "Molière": 72.35}, {"distance_Å": 1.4, "r²SCAN": 41.67, "LDA": 39.17, "PBE0": 42.08, "ωB97M-V": 42.35, "Hartree–Fock": 46.45, "MP2": 41.99, "CCSD(T)": 42.71, "ZBL": 52.41, "Kr–C": 37.22, "Molière": 46.61}, {"distance_Å": 1.5, "r²SCAN": 26.95, "LDA": 24.71, "PBE0": 27.35, "ωB97M-V": 27.53, "Hartree–Fock": 31.55, "MP2": 26.68, "CCSD(T)": 27.71, "ZBL": 37.1, "Kr–C": 24.71, "Molière": 30.19}, {"distance_Å": 1.6, "r²SCAN": 17.18, "LDA": 15.19, "PBE0": 17.54, "ωB97M-V": 17.62, "Hartree–Fock": 21.24, "MP2": 16.88, "CCSD(T)": 17.77, "ZBL": 26.62, "Kr–C": 16.49, "Molière": 19.64}, {"distance_Å": 1.8, "r²SCAN": 6.517, "LDA": 4.877, "PBE0": 6.795, "ωB97M-V": 6.725, "Hartree–Fock": 9.857, "MP2": 6.188, "CCSD(T)": 6.893, "ZBL": 14.21, "Kr–C": 7.436, "Molière": 8.403}, {"distance_Å": 2.0, "r²SCAN": 1.813, "LDA": 0.541, "PBE0": 2.018, "ωB97M-V": 1.852, "Hartree–Fock": 4.351, "MP2": 1.406, "CCSD(T)": 1.999, "ZBL": 7.884, "Kr–C": 3.398, "Molière": 3.641}, {"distance_Å": 2.2, "r²SCAN": -0.118, "LDA": -1.22, "PBE0": 0.034, "ωB97M-V": -0.192, "Hartree–Fock": 1.812, "MP2": -0.407, "CCSD(T)": 0.033, "ZBL": 4.51, "Kr–C": 1.569, "Molière": 1.594}, {"distance_Å": 2.4, "r²SCAN": -0.727, "LDA": -1.685, "PBE0": -0.607, "ωB97M-V": -0.871, "Hartree–Fock": 0.67, "MP2": -0.889, "CCSD(T)": -0.572, "ZBL": 2.64, "Kr–C": 0.73, "Molière": 0.703}], "closest_approach": {"about": "The turning point of a head-on collision with that energy in the centre-of-mass frame, by interpolating each method's energies.", "values": [{"energy_eV": 1, "distance_Å": {"r²SCAN": 2.061, "LDA": 1.968, "PBE0": 2.078, "ωB97M-V": 2.062, "Hartree–Fock": 2.323, "MP2": 2.03, "CCSD(T)": 2.076, "ZBL": 2.779, "Kr–C": 2.318, "Molière": 2.314}, "formulas'_errors_in_%_of_r²SCAN's_distance": {"ZBL": 34.8, "Kr–C": 12.4, "Molière": 12.2}, "of_the_methods_but_Hartree–Fock": {"spread_in_%_of_r²SCAN's_distance": 5.3, "against_ZBL": "all stop the atoms closer together"}}, {"energy_eV": 3, "distance_Å": {"r²SCAN": 1.931, "LDA": 1.866, "PBE0": 1.942, "ωB97M-V": 1.935, "Hartree–Fock": 2.087, "MP2": 1.911, "CCSD(T)": 1.942, "ZBL": 2.352, "Kr–C": 2.032, "Molière": 2.047}, "formulas'_errors_in_%_of_r²SCAN's_distance": {"ZBL": 21.8, "Kr–C": 5.2, "Molière": 6.0}, "of_the_methods_but_Hartree–Fock": {"spread_in_%_of_r²SCAN's_distance": 3.9, "against_ZBL": "all stop the atoms closer together"}}, {"energy_eV": 10, "distance_Å": {"r²SCAN": 1.715, "LDA": 1.679, "PBE0": 1.722, "ωB97M-V": 1.721, "Hartree–Fock": 1.796, "MP2": 1.709, "CCSD(T)": 1.725, "ZBL": 1.918, "Kr–C": 1.725, "Molière": 1.759}, "formulas'_errors_in_%_of_r²SCAN's_distance": {"ZBL": 11.8, "Kr–C": 0.6, "Molière": 2.5}, "of_the_methods_but_Hartree–Fock": {"spread_in_%_of_r²SCAN's_distance": 2.6, "against_ZBL": "all stop the atoms closer together"}}, {"energy_eV": 30, "distance_Å": {"r²SCAN": 1.476, "LDA": 1.458, "PBE0": 1.479, "ωB97M-V": 1.48, "Hartree–Fock": 1.513, "MP2": 1.474, "CCSD(T)": 1.482, "ZBL": 1.564, "Kr–C": 1.452, "Molière": 1.501}, "formulas'_errors_in_%_of_r²SCAN's_distance": {"ZBL": 6.0, "Kr–C": -1.6, "Molière": 1.8}, "of_the_methods_but_Hartree–Fock": {"spread_in_%_of_r²SCAN's_distance": 1.6, "against_ZBL": "all stop the atoms closer together"}}, {"energy_eV": 100, "distance_Å": {"r²SCAN": 1.195, "LDA": 1.188, "PBE0": 1.196, "ωB97M-V": 1.197, "Hartree–Fock": 1.206, "MP2": 1.198, "CCSD(T)": 1.199, "ZBL": 1.224, "Kr–C": 1.165, "Molière": 1.227}, "formulas'_errors_in_%_of_r²SCAN's_distance": {"ZBL": 2.4, "Kr–C": -2.5, "Molière": 2.7}, "of_the_methods_but_Hartree–Fock": {"spread_in_%_of_r²SCAN's_distance": 0.9, "against_ZBL": "all stop the atoms closer together"}}, {"energy_eV": 300, "distance_Å": {"r²SCAN": 0.94, "LDA": 0.937, "PBE0": 0.94, "ωB97M-V": 0.94, "Hartree–Fock": 0.943, "MP2": 0.942, "CCSD(T)": 0.942, "ZBL": 0.954, "Kr–C": 0.919, "Molière": 0.986}, "formulas'_errors_in_%_of_r²SCAN's_distance": {"ZBL": 1.5, "Kr–C": -2.2, "Molière": 4.9}, "of_the_methods_but_Hartree–Fock": {"spread_in_%_of_r²SCAN's_distance": 0.5, "against_ZBL": "all stop the atoms closer together"}}, {"energy_eV": 1000, "distance_Å": {"r²SCAN": 0.702, "LDA": 0.701, "PBE0": 0.702, "ωB97M-V": 0.702, "Hartree–Fock": 0.703, "ZBL": 0.699, "Kr–C": 0.677, "Molière": 0.737}, "formulas'_errors_in_%_of_r²SCAN's_distance": {"ZBL": -0.5, "Kr–C": -3.6, "Molière": 5.0}, "of_the_methods_but_Hartree–Fock": {"spread_in_%_of_r²SCAN's_distance": 0.2, "against_ZBL": "all stop the atoms farther apart"}}, {"energy_eV": 3000, "distance_Å": {"r²SCAN": 0.505, "LDA": 0.504, "PBE0": 0.505, "ωB97M-V": 0.505, "Hartree–Fock": 0.506, "ZBL": 0.502, "Kr–C": 0.4888, "Molière": 0.528}, "formulas'_errors_in_%_of_r²SCAN's_distance": {"ZBL": -0.6, "Kr–C": -3.2, "Molière": 4.6}, "of_the_methods_but_Hartree–Fock": {"spread_in_%_of_r²SCAN's_distance": 0.2, "against_ZBL": "all stop the atoms farther apart"}}]}, "momentum_transfer_cross_section": {"about": "The classical scattering integral of 1 − cos θ over the impact area, at that energy in the centre-of-mass frame, by our own quadrature. A calculated curve counts only where it's positive, so the pair's attraction is left out. The nuclear stopping is the energy that the moving atom loses to one at rest, integrated over the impact area, and so is that area times half its loss in a head-on collision. It's for the elements' mean masses, and leaves out electronic stopping.", "values": [{"energy_eV": 100, "area_Å²": {"r²SCAN": 5.15, "LDA": 5.08, "PBE0": 5.15, "ωB97M-V": 5.17, "MP2": 5.16, "CCSD(T)": 5.18, "ZBL": 5.44, "Kr–C": 4.88, "Molière": 5.34}, "formulas'_errors_in_%_of_r²SCAN's_area": {"ZBL": 5.8, "Kr–C": -5.2, "Molière": 3.7}, "nuclear_stopping": {"Rh on Cd": {"energy_in_the_laboratory_eV": 192, "eV_Å²": {"r²SCAN": 492.0, "ZBL": 520.0}}, "Cd on Rh": {"energy_in_the_laboratory_eV": 209, "eV_Å²": {"r²SCAN": 537.0, "ZBL": 568.0}}}}, {"energy_eV": 300, "area_Å²": {"r²SCAN": 3.29, "LDA": 3.27, "PBE0": 3.29, "ωB97M-V": 3.3, "MP2": 3.31, "CCSD(T)": 3.31, "ZBL": 3.38, "Kr–C": 3.12, "Molière": 3.54}, "formulas'_errors_in_%_of_r²SCAN's_area": {"ZBL": 2.6, "Kr–C": -5.2, "Molière": 7.6}, "nuclear_stopping": {"Rh on Cd": {"energy_in_the_laboratory_eV": 575, "eV_Å²": {"r²SCAN": 944.0, "ZBL": 969.0}}, "Cd on Rh": {"energy_in_the_laboratory_eV": 628, "eV_Å²": {"r²SCAN": 1030.0, "ZBL": 1060.0}}}}, {"energy_eV": 1000, "area_Å²": {"r²SCAN": 1.86, "LDA": 1.85, "PBE0": 1.86, "ωB97M-V": 1.86, "ZBL": 1.87, "Kr–C": 1.76, "Molière": 2.07}, "formulas'_errors_in_%_of_r²SCAN's_area": {"ZBL": 0.8, "Kr–C": -5.6, "Molière": 11.1}, "nuclear_stopping": {"Rh on Cd": {"energy_in_the_laboratory_eV": 1915, "eV_Å²": {"r²SCAN": 1780.0, "ZBL": 1790.0}}, "Cd on Rh": {"energy_in_the_laboratory_eV": 2092, "eV_Å²": {"r²SCAN": 1940.0, "ZBL": 1960.0}}}}, {"energy_eV": 3000, "area_Å²": {"r²SCAN": 1.03, "LDA": 1.02, "PBE0": 1.03, "ωB97M-V": 1.03, "ZBL": 1.01, "Kr–C": 0.951, "Molière": 1.13}, "formulas'_errors_in_%_of_r²SCAN's_area": {"ZBL": -2.0, "Kr–C": -7.5, "Molière": 9.5}, "nuclear_stopping": {"Rh on Cd": {"energy_in_the_laboratory_eV": 5746, "eV_Å²": {"r²SCAN": 2950.0, "ZBL": 2890.0}}, "Cd on Rh": {"energy_in_the_laboratory_eV": 6277, "eV_Å²": {"r²SCAN": 3220.0, "ZBL": 3160.0}}}}]}, "electronic_states": {"about": "In r²SCAN. The screening is the energy as a share of the bare nuclei's repulsion. The spin is the excess of electrons with one spin over those with the other, or 2S. Where S² is well over S(S + 1), the determinant mixes several spin states, and its spin needn't be the true ground state's. Other methods' spins are given where their lowest configuration's differs. A dipole is positive if the second atom's end is. The next configuration's energy is over the lowest's, and is given only where one that was run lies within 1 eV. It has to differ in its numbers of σ, π, δ or φ electrons, or of doubly filled orbitals.", "values": [{"distance_Å": 0.35, "screening": 0.0954, "electrons": "36 σ, 38 π, 15 δ, 4 φ", "spin": 3, "S²": 3.86, "highest_filled_level_eV": -3.94, "dipole_D": 0.28, "spin_in_other_methods": {"Hartree–Fock": 5}, "next_configuration_eV": 0.15, "starts_tried": 24}, {"distance_Å": 0.4, "screening": 0.0748, "electrons": "36 σ, 38 π, 15 δ, 4 φ", "spin": 5, "S²": 8.78, "highest_filled_level_eV": -4.96, "dipole_D": -1.47, "next_configuration_eV": 0.36, "starts_tried": 23}, {"distance_Å": 0.45, "screening": 0.0604, "electrons": "36 σ, 37 π, 16 δ, 4 φ", "spin": 5, "S²": 8.82, "highest_filled_level_eV": -4.13, "dipole_D": -1.43, "spin_in_other_methods": {"Hartree–Fock": 7}, "next_configuration_eV": 0.31, "starts_tried": 32}, {"distance_Å": 0.5, "screening": 0.0497, "electrons": "36 σ, 38 π, 18 δ, 1 φ", "spin": 5, "S²": 8.77, "highest_filled_level_eV": -5.56, "dipole_D": -1.97, "next_configuration_eV": 0.9, "starts_tried": 23}, {"distance_Å": 0.6, "screening": 0.0341, "electrons": "37 σ, 40 π, 16 δ", "spin": 1, "S²": 0.75, "highest_filled_level_eV": -5.03, "dipole_D": -1.43, "starts_tried": 12}, {"distance_Å": 0.7, "screening": 0.0228, "electrons": "37 σ, 40 π, 16 δ", "spin": 1, "S²": 0.76, "highest_filled_level_eV": -5.39, "dipole_D": -1.14, "starts_tried": 8}, {"distance_Å": 0.8, "screening": 0.0152, "electrons": "37 σ, 40 π, 16 δ", "spin": 1, "S²": 0.76, "highest_filled_level_eV": -5.83, "dipole_D": -1.41, "starts_tried": 7}, {"distance_Å": 0.9, "screening": 0.0104, "electrons": "37 σ, 40 π, 16 δ", "spin": 1, "S²": 0.76, "highest_filled_level_eV": -5.94, "dipole_D": -2.04, "next_configuration_eV": 0.82, "starts_tried": 13}, {"distance_Å": 1.0, "screening": 0.00741, "electrons": "37 σ, 40 π, 16 δ", "spin": 1, "S²": 1.4, "highest_filled_level_eV": -5.6, "dipole_D": -2.26, "next_configuration_eV": 0.38, "starts_tried": 17}, {"distance_Å": 1.1, "screening": 0.0053, "electrons": "37 σ, 40 π, 16 δ", "spin": 1, "S²": 1.85, "highest_filled_level_eV": -5.3, "dipole_D": -1.63, "spin_in_other_methods": {"Hartree–Fock": 5}, "next_configuration_eV": 0.49, "starts_tried": 17}, {"distance_Å": 1.2, "screening": 0.00378, "electrons": "37 σ, 40 π, 16 δ", "spin": 1, "S²": 1.09, "highest_filled_level_eV": -4.68, "dipole_D": -1.56, "next_configuration_eV": 0.68, "starts_tried": 14}, {"distance_Å": 1.3, "screening": 0.00267, "electrons": "37 σ, 40 π, 16 δ", "spin": 1, "S²": 0.79, "highest_filled_level_eV": -4.32, "dipole_D": -1.11, "next_configuration_eV": 0.89, "starts_tried": 14}, {"distance_Å": 1.4, "screening": 0.00188, "electrons": "37 σ, 40 π, 16 δ", "spin": 1, "S²": 0.76, "highest_filled_level_eV": -4.19, "dipole_D": -1.06, "starts_tried": 14}, {"distance_Å": 1.5, "screening": 0.0013, "electrons": "37 σ, 40 π, 16 δ", "spin": 1, "S²": 0.75, "highest_filled_level_eV": -4.2, "dipole_D": -1.14, "starts_tried": 14}, {"distance_Å": 1.6, "screening": 0.000884, "electrons": "37 σ, 40 π, 16 δ", "spin": 1, "S²": 0.75, "highest_filled_level_eV": -4.44, "dipole_D": -0.98, "starts_tried": 14}, {"distance_Å": 1.8, "screening": 0.000377, "electrons": "37 σ, 40 π, 16 δ", "spin": 1, "S²": 0.75, "highest_filled_level_eV": -3.9, "dipole_D": -0.5, "next_configuration_eV": 0.25, "starts_tried": 18}, {"distance_Å": 2.0, "screening": 0.000117, "electrons": "38 σ, 40 π, 15 δ", "spin": 1, "S²": 0.79, "highest_filled_level_eV": -3.89, "dipole_D": -0.1, "spin_in_other_methods": {"Hartree–Fock": 3}, "next_configuration_eV": 0.18, "starts_tried": 18}, {"distance_Å": 2.2, "screening": -8.33e-06, "electrons": "38 σ, 40 π, 15 δ", "spin": 1, "S²": 0.91, "highest_filled_level_eV": -3.89, "dipole_D": -0.19, "spin_in_other_methods": {"Hartree–Fock": 3}, "next_configuration_eV": 0.32, "starts_tried": 18}, {"distance_Å": 2.4, "screening": -5.61e-05, "electrons": "38 σ, 40 π, 15 δ", "spin": 1, "S²": 1.08, "highest_filled_level_eV": -3.92, "dipole_D": -0.27, "spin_in_other_methods": {"Hartree–Fock": 3}, "next_configuration_eV": 0.21, "starts_tried": 21}]}, "convergence_with_the_basis": [{"distance_Å": 0.5, "r²SCAN_eV": {"double_zeta": 3116.4, "triple_zeta": 3090.5, "quadruple_zeta": 3077.2}, "triple_over_quadruple_in_%": 0.4}, {"distance_Å": 0.9, "r²SCAN_eV": {"double_zeta": 367.0, "triple_zeta": 360.5, "quadruple_zeta": 358.3}, "triple_over_quadruple_in_%": 0.6}, {"distance_Å": 1.5, "r²SCAN_eV": {"double_zeta": 27.49, "triple_zeta": 26.95, "quadruple_zeta": 26.89}, "triple_over_quadruple_in_%": 0.2}, {"distance_Å": 2.0, "r²SCAN_eV": {"double_zeta": 1.862, "triple_zeta": 1.813, "quadruple_zeta": 1.816}, "triple_over_quadruple_in_%": -0.2}], "against_VASP": {"about": "How close VASP's PAW files can come. These are other runs than those above: r²SCAN without spin and with Fermi smearing of 0.3 eV, for the pair and its atoms, so that both codes treat spin and occupations alike. The values are free energies. VASP had its PBE-made files, a cubic box of 11 Å and the stated cutoff. Its error is against PySCF with all electrons, and includes those of its frozen cores, its overlapping spheres, its cutoff and its box, and that of PySCF's basis. The box's reached 3.5% in tests with Cs, at 3 eV. VASP's error is given as a percentage only where the all-electron repulsion is over 3 eV. A null is a run that didn't converge or finish, as VASP's may not where its spheres overlap far.", "values": [{"distance_Å": 1.0, "all_electrons_eV": 230.0, "VASP_eV": {"Rh and Cd at 400 eV": 111.6, "Rh_pv and Cd at 400 eV": 206.0, "Rh_sv_GW and Cd_sv_GW at 900 eV": 269.1}, "error_in_%": {"Rh and Cd at 400 eV": -51.5, "Rh_pv and Cd at 400 eV": -10.4, "Rh_sv_GW and Cd_sv_GW at 900 eV": 17.0}}, {"distance_Å": 1.1, "all_electrons_eV": 149.7, "VASP_eV": {"Rh and Cd at 400 eV": 73.27, "Rh_pv and Cd at 400 eV": 133.3, "Rh_sv_GW and Cd_sv_GW at 900 eV": 165.3}, "error_in_%": {"Rh and Cd at 400 eV": -51.1, "Rh_pv and Cd at 400 eV": -11.0, "Rh_sv_GW and Cd_sv_GW at 900 eV": 10.5}}, {"distance_Å": 1.2, "all_electrons_eV": 97.58, "VASP_eV": {"Rh and Cd at 400 eV": 50.49, "Rh_pv and Cd at 400 eV": 87.57, "Rh_sv_GW and Cd_sv_GW at 900 eV": 104.2}, "error_in_%": {"Rh and Cd at 400 eV": -48.3, "Rh_pv and Cd at 400 eV": -10.3, "Rh_sv_GW and Cd_sv_GW at 900 eV": 6.7}}, {"distance_Å": 1.3, "all_electrons_eV": 63.55, "VASP_eV": {"Rh and Cd at 400 eV": 36.52, "Rh_pv and Cd at 400 eV": 58.38, "Rh_sv_GW and Cd_sv_GW at 900 eV": 66.43}, "error_in_%": {"Rh and Cd at 400 eV": -42.5, "Rh_pv and Cd at 400 eV": -8.1, "Rh_sv_GW and Cd_sv_GW at 900 eV": 4.5}}, {"distance_Å": 1.4, "all_electrons_eV": 41.27, "VASP_eV": {"Rh and Cd at 400 eV": 26.98, "Rh_pv and Cd at 400 eV": 39.25, "Rh_sv_GW and Cd_sv_GW at 900 eV": 42.45}, "error_in_%": {"Rh and Cd at 400 eV": -34.6, "Rh_pv and Cd at 400 eV": -4.9, "Rh_sv_GW and Cd_sv_GW at 900 eV": 2.8}}, {"distance_Å": 1.5, "all_electrons_eV": 26.58, "VASP_eV": {"Rh and Cd at 400 eV": 19.7, "Rh_pv and Cd at 400 eV": 26.31, "Rh_sv_GW and Cd_sv_GW at 900 eV": 27.03}, "error_in_%": {"Rh and Cd at 400 eV": -25.9, "Rh_pv and Cd at 400 eV": -1.0, "Rh_sv_GW and Cd_sv_GW at 900 eV": 1.7}}, {"distance_Å": 1.6, "all_electrons_eV": 16.86, "VASP_eV": {"Rh and Cd at 400 eV": 13.88, "Rh_pv and Cd at 400 eV": 17.29, "Rh_sv_GW and Cd_sv_GW at 900 eV": 17.02}, "error_in_%": {"Rh and Cd at 400 eV": -17.7, "Rh_pv and Cd at 400 eV": 2.6, "Rh_sv_GW and Cd_sv_GW at 900 eV": 1.0}}, {"distance_Å": 1.8, "all_electrons_eV": 6.058, "VASP_eV": {"Rh and Cd at 400 eV": 5.798, "Rh_pv and Cd at 400 eV": 6.556, "Rh_sv_GW and Cd_sv_GW at 900 eV": 6.085}, "error_in_%": {"Rh and Cd at 400 eV": -4.3, "Rh_pv and Cd at 400 eV": 8.2, "Rh_sv_GW and Cd_sv_GW at 900 eV": 0.4}}, {"distance_Å": 2.0, "all_electrons_eV": 1.342, "VASP_eV": {"Rh and Cd at 400 eV": 1.465, "Rh_pv and Cd at 400 eV": 1.581, "Rh_sv_GW and Cd_sv_GW at 900 eV": 1.348}}, {"distance_Å": 2.2, "all_electrons_eV": -0.534, "VASP_eV": {"Rh and Cd at 400 eV": -0.449, "Rh_pv and Cd at 400 eV": -0.435, "Rh_sv_GW and Cd_sv_GW at 900 eV": -0.529}}, {"distance_Å": 2.4, "all_electrons_eV": -1.132, "VASP_eV": {"Rh and Cd at 400 eV": -1.091, "Rh_pv and Cd at 400 eV": -1.087, "Rh_sv_GW and Cd_sv_GW at 900 eV": -1.124}}]}, "run_times": ["a free atom's levels in PySCF, in r²SCAN and then Hartree–Fock, to choose its frozen core, 2 runs (1 atoms): 3 to 23 s each on 16 vCPUs (AMD EPYC).", "all-electron runs of a free atom in PySCF: a search of its configurations in r²SCAN, and then LDA, PBE0, ωB97M-V, Hartree–Fock, MP2 and CCSD(T), 2 runs (1 atoms): 19 to 109 s each on 16 vCPUs (AMD EPYC, Intel Xeon).", "all-electron runs of the pair at each distance in PySCF: a search of its configurations in r²SCAN, and then LDA, PBE0, ωB97M-V, Hartree–Fock, MP2 and CCSD(T) (2 atoms): 5,702 s on 32 vCPUs (AMD EPYC).", "a search of the pair's configurations, in all-electron Hartree–Fock in PySCF (2 atoms): 2,766 s on 16 vCPUs (AMD EPYC).", "all-electron runs of a free atom in PySCF, from each high-spin filling of its s and d orbitals: r²SCAN, LDA, PBE0, ωB97M-V, Hartree–Fock, MP2 and CCSD(T) (1 atoms): 212 s on 16 vCPUs (Intel Xeon).", "a wider search of the pair's configurations, in all-electron r²SCAN in PySCF (2 atoms): 1,119 s on 32 vCPUs (Intel Xeon).", "all-electron r²SCAN single points without spin in PySCF, of the pair and its atoms (2 atoms): 185 s on 16 vCPUs (Intel Xeon)."]}